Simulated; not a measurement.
{"formula": "SrPdPtO6", "space_group": "P312", "property": "refractive index and optical absorption", "method": {"name": "r²SCAN by independent particles, moved to HSE06's gap, without excitons, local fields, phonons or spin–orbit coupling", "program": "dft", "known_error": "In our test on PbTe, whose gap spin–orbit coupling nearly closes, this method falsely made it a solar cell of 28% efficiency."}, "notes": ["Spin–orbit coupling, which is left out, may change the gap and this spectrum.", "The onsets share the error of HSE06's gap. In our one test on a magnet of a 4d or 5d metal HSE06's gap was about 2 eV wider than the measured one, and in 44 magnetic insulators of 3d metals it missed by 0.7 eV on average.", "The remaining notes are on the crystal's structure and ground state.", "With spin–orbit coupling a gap in r²SCAN is usually too narrow, so it needn't be nearer the real one than the gap without.", "The magnetic orders were compared without spin–orbit coupling, which is strong on Pt, and can change which is lowest.", "r²SCAN can choose the wrong magnetic order, or give one to a crystal that really has none."], "caution": "Some of these results are doubtful; see the notes after them.", "structure": {"cell": {"a": 5.203, "c": 5.373}, "sites": [["Sr", "1a", 0, 0, 0], ["Pd", "1d", "1/3", "2/3", 0.5], ["Pt", "1f", "2/3", "1/3", 0.5], ["O", "6l", 0.3747, 0.0034, 0.7018]], "relaxed_in": "r²SCAN", "starting_structure": "a calculated one from the Alexandria database"}, "values": {"refractive_index_at_long_wavelengths": 3.25, "electronic_permittivity": 10.7, "refractive_index_at_589_nm": 0.79, "refractive_index_at_589_nm_by_polarisation": {"across c": 0.28, "along c": 1.81}, "birefringence_at_long_wavelengths": 0.89, "birefringence_at_589_nm": 1.526, "abbe_number": null, "onset_of_direct_absorption_at_1_per_μm_eV": 1.09, "onset_above_band_gap_eV": 0.07, "onset_of_direct_absorption_at_10_per_μm_eV": 1.1, "direct_absorption_at_589_nm_per_μm": 18, "efficiency_of_an_ideal_solar_cell_0.5_μm_thick_by_direct_absorption_percent": 29.5}, "ground_state": {"method": "r²SCAN", "program": "dft", "energy_above_hull_meV_per_atom": 82, "magnetic_order": "antiferromagnetic"}, "notes_on_the_results": {"notes": ["Spin–orbit coupling takes much of r²SCAN's gap, so this spectrum, which lacks it, may be far from the real one.", "Every transition is moved up by 0.84 eV, which makes the least direct gap 1.09 eV, as in HSE06. The band gap in HSE06 is 1.01 eV, and without phonons nothing is absorbed between the two.", "The transition across r²SCAN's least direct gap is weak: its Kane energy 2|p|²/m is 0.04 eV, as a mean over polarisations (0.05 across c and 0.00 along c). No transition at that point up to 3.0 eV higher has a mean Kane energy of 1 eV. But absorption is strong just above that gap, so the transition across the least direct gap doesn't describe the edge.", "Some polarisation reaches 1 per μm at 1.09 eV, and at 1.23 eV all of them do, a spread of 0.15 eV. By axis, it is first reached at 1.09 eV across c and 1.23 eV along c.", "Up to 8 eV, the mean ε₂, smoothed by 0.1 eV, has 6 peaks, of which the lowest in energy and the most prominent are 20 at 1.6 eV, 4.4 at 3.4 eV, 7.2 at 5.2 eV and 13 at 6.6 eV.", "Light of 589 nm lies above the direct gap, so the index there is the real part of a complex one, which we haven't tested and which can change fast with the wavelength. The mean index rises by 1.0911 from 656 to 486 nm, for an Abbe number of -0.2, which doesn't count, since the crystal absorbs at or near those wavelengths.", "The mean indices, the absorption, its onsets and the efficiency are from n and k averaged over the three principal polarisations, whose permittivities are the eigenvalues of the complex tensor. The electronic permittivity is the mean of those eigenvalues in the static limit, and so needn't be the mean index squared. At 589 nm the three polarisations have indices of 0.28, 0.28 and 1.81, and coefficients 4πk/λ of 20, 20 and 15 per μm. Where the polarisations differ much, a real film or powder can be far from their mean, depending on its grains' size and orientation. Strong transitions at lower photon energies push at least one polarisation's ε₁ near or below zero there. Local fields and those transitions' lifetimes would move and weaken that resonance, so the values at this wavelength are only rough.", "Sunlight (AM1.5G) offers 47.5 mA/cm² above the band gap of 1.01 eV, of which a film 500 nm thick on a mirror, with no reflection at its front, absorbs 44.4 by direct transitions. With only the radiative loss of a perfect absorber with that gap, a film's efficiency would be 29.5%. That is as uncertain as the absorption near the edge.", "The shift exceeds the gap that it corrects, so the strength of the absorption near the edge is uncertain. Where that absorption is strong, the index is uncertain too, even at long wavelengths. In a magnet one shift for all transitions is crude, and those within an ion's own shell, which colour many such crystals, are missing. If p, d or f levels of Pt form a band edge, spin–orbit coupling mixes them, which can brighten a weak or forbidden transition, though not one that parity forbids, and can shrink the spread between polarisations.", "HSE06 can hold up moments and open a false gap in a compound of a 4d or 5d metal that is really a metal, as many ruthenates and molybdates are.", "The remaining notes are on the crystal's structure and ground state.", "Without a U, the gap in r²SCAN of a compound with moments on an open d shell can be several times too narrow."]}, "run_times": {"this_property": ["HSE06 single point (18 atoms, 32 k-points, spin-polarised): 29 s on 16 vCPUs (AMD EPYC).", "r²SCAN single point with independent-particle optics (18 atoms, 500 k-points, 167 bands, k·p interpolation between the k-points, spin-polarised): 1.8 min on 16 vCPUs (AMD EPYC).", "r²SCAN single point with independent-particle optics (18 atoms, 500 k-points, 1 k-point for the optics, 52 empty bands, spin-polarised): 40 s on 16 vCPUs (AMD EPYC).", "Together these used 48 vCPU-minutes."]}}